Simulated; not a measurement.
{"formula": "LiTl3Mo2O8", "space_group": "P6_3mc", "property": "orbital make-up of the electronic states", "method": {"name": "r²SCAN, with Löwdin's projections of the states", "program": "our DFT code", "known_error": "In our tests on 61 crystals, our DFT code and VASP agreed within 0.05 eV on a centre and 1 point on a share nine times in ten, but another choice of orbitals often changes a share by 10 to 60% of itself, and typically moves a centre by 0.1 eV, or by 0.3 for an early metal's d and 0.7 for a metal's p."}, "notes": ["Our DFT code projects the states on free atoms' orbitals, made orthogonal by Löwdin's method, and our own script averages over energy, so counts and shares are approximate.", "A shell's centre is the mean energy of the middle 80% of its filled states, over all its element's atoms, and its marks are the means around their 10% and 90% points. Its count includes its share of the bonds, so a formally empty shell has one too.", "What a shell has below the lowest energy that is counted, as in the 2s bands of N, O and F, is left out, so its count can be short.", "Energies are from the valence-band top, and states are counted down to −12 eV, or −17 for Tl 6s. A shell may have gaps between its marks, so its centre is a mean and needn't be a level. Weight in a distant band can pull a mark far out, and the centre too.", "The shares of the highest filled and the lowest empty state are means over any states that are degenerate with them. Those within 0.3 eV can differ, since a flatter band nearby can outweigh that state.", "The rest of the states lies in shells that aren't named, such as most elements' outer s, or in no orbital, as between the atoms. Most metals' empty p shells aren't projected on, so their neighbours' counts and shares take in part of that weight.", "These states are calculated without spin–orbit coupling, which would split Tl 6p.", "The remaining notes are on the crystal's structure and ground state.", "In a wide-gap oxide of Ti, V, Nb, Ta, Mo or W, the gap in r²SCAN is typically 0 to 15% below the measured edge of absorption, by our tests.", "With spin–orbit coupling a gap in r²SCAN is usually too narrow, so it needn't be nearer the real one than the gap without."], "structure": {"cell": {"a": 6.007, "c": 15.779}, "sites": [["Li", "2b", "1/3", "2/3", 0], ["Tl", "2a", 0, 0, 0.1021], ["Tl", "2a", 0, 0, 0.3575], ["Tl", "2b", "1/3", "2/3", 0.199], ["Mo", "2b", "1/3", "2/3", 0.5023], ["Mo", "2b", "1/3", "2/3", 0.7724], ["O", "2b", "1/3", "2/3", 0.391], ["O", "2b", "1/3", "2/3", 0.8824], ["O", "6c", 0.1711, 0.8289, 0.7366], ["O", "6c", 0.4932, 0.5068, 0.5421]], "relaxed_in": "r²SCAN", "starting_structure": "a measured one from the Crystallography Open Database"}, "values": {"filled_shells": {"Tl 6s": {"electrons_per_atom": 1.8, "centre_eV": -2.54, "lower_mark_eV": -5.1, "upper_mark_eV": -0.4}, "Tl 6p": {"electrons_per_atom": 0.5, "centre_eV": -2.79, "lower_mark_eV": -4.9, "upper_mark_eV": -0.9}, "Mo 4d": {"electrons_per_atom": 3.5, "centre_eV": -3.8, "lower_mark_eV": -4.8, "upper_mark_eV": -2.6}, "O 2p": {"electrons_per_atom": 4.8, "centre_eV": -2.11, "lower_mark_eV": -4.3, "upper_mark_eV": -0.7}}, "shares_within_0.3_eV_of_the_valence_band_top_percent": {"O 2p": 59, "Tl 6s": 35, "Tl 6p": 2, "Mo 4d": 1, "the rest": 2}, "shares_within_0.3_eV_of_the_conduction_band_bottom_percent": {"Mo 4d": 48, "O 2p": 27, "Tl 6p": 20, "the rest": 5}, "shares_of_the_highest_filled_state_percent": {"O 2p": 57, "Tl 6s": 39, "Mo 4d": 1, "Tl 6p": 1, "the rest": 2}, "shares_of_the_lowest_empty_state_percent": {"Mo 4d": 48, "O 2p": 25, "Tl 6p": 22, "Tl 6s": 1, "the rest": 4}}, "ground_state": {"method": "r²SCAN", "program": "our DFT code", "energy_above_hull_meV_per_atom": 0, "magnetic_order": "none"}, "run_times": {"this_property": ["Our DFT code, r²SCAN single point with density of states (28 atoms, 75 k-points, 484-point k-mesh for the density of states): 51 s on 16 vCPUs (AMD EPYC)."]}}